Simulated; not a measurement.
{"formula": "YAu2Zn4", "space_group": "Cmmm", "property": "Mössbauer parameters", "of": {"nucleus": "197Au"}, "method": {"name": "r²SCAN", "program": "dft", "known_error": "Those of linear gold(I) were 11 to 38% too small, and those of square-planar gold(III) up to 1.9 mm/s off, most of all where the measured one is near zero."}, "notes": ["Spin–orbit coupling is left out, which can move the gradients at and beside Au. In our tests it moved some heavy elements' by next to nothing, and Bi's in Bi₂Se₃ by over half.", "The line was fitted to shifts from −1.47 to +2.45 mm/s, so one outside that range may be further off."], "values": {"sites": {"Au": {"isomer_shift_mm_per_s": null, "quadrupole_splitting_mm_per_s": -1.74, "Vzz_1e21_V_per_m2": -16.3, "asymmetry": 0.14, "Vzz_axis": "along b (towards a neighbouring Au)"}}}, "structure": {"cell": {"a": 3.923, "b": 16.551, "c": 3.835}, "sites": [["Y", "2a", 0, 0, 0], ["Au", "4j", 0, 0.4164, 0.5], ["Zn", "4i", 0, 0.3063, 0], ["Zn", "4j", 0, 0.1901, 0.5]], "relaxed_in": "r²SCAN", "starting_structure": "a calculated one from the Alexandria database"}, "ground_state": {"method": "r²SCAN", "program": "dft", "energy_above_hull_meV_per_atom": 48, "magnetic_order": "none"}, "notes_on_the_results": {"notes": ["The parameters are for atoms at rest. Velocities are for the γ ray of 77.3 keV. The splitting has the sign of eQVzz, for the ground level's tabulated quadrupole moment Q of +547 mb (Stone, IAEA, INDC(NDS)-0833, 2021).", "At Au the isomer shift comes out as +4.76 mm/s.", "By Löwdin's projections in the DFT code, Au's d orbitals hold 9.68 electrons, and dxy + dx²−y² − (dxz + dyz)/2 − dz² is +0.01, with z along the axis of Vzz. These counts move charge from anions to cations, so they compare only between sites with like neighbours, and to about 0.03 electron. A positive imbalance makes Vzz more positive, but uneven p orbitals, which aren't counted, often outweigh it.", "The isomer shift is against a source in Pt, from the density at the nucleus by a straight line that is fitted to the measured shifts of 12 sites. It misses those by nearly a fifth of their range, so the shift isn't given as a value."]}, "run_times": {"this_property": ["r²SCAN single point with electric field gradients (7 atoms, 3,264 k-points): 60 s on 4 vCPUs (Intel Xeon).", "r²SCAN single point with electric field gradients on a coarser k-mesh as a check (7 atoms, 1,408 k-points): 53 s on 4 vCPUs (Intel Xeon).", "r²SCAN single point (7 atoms, 720 k-points): 46 s on 4 vCPUs (Intel Xeon).", "Together these used 11 vCPU-minutes."]}}